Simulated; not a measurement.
{"formula": "AgMgSn2Te4", "space_group": "P2/m", "property": "orbital make-up of the electronic states", "method": {"name": "r²SCAN+rVV10, with Löwdin's projections of the states", "program": "our DFT code", "known_error": "In our tests on 61 crystals, our DFT code and VASP agreed within 0.05 eV on a centre and 1 point on a share nine times in ten, but another choice of orbitals often changes a share by 10 to 60% of itself, and typically moves a centre by 0.1 eV, or by 0.3 for an early metal's d and 0.7 for a metal's p."}, "notes": ["Our DFT code projects the states on free atoms' orbitals, made orthogonal by Löwdin's method, and our own script averages over energy, so counts and shares are approximate.", "A shell's centre is the mean energy of the middle 80% of its filled states, over all its element's atoms, and its marks are the means around their 10% and 90% points. Its count includes its share of the bonds, so a formally empty shell has one too.", "Energies are from the Fermi level, and states are counted down to −12 eV, or −17 for Sn 5s, Sn 5p, Te 5s and Te 5p. A shell may have gaps between its marks, so its centre is a mean and needn't be a level. Weight in a distant band can pull a mark far out, and the centre too.", "Densities of states are of both spins, and are converged to about 5%, except beside narrow peaks and in dips. Those at the Fermi level are averaged over about 0.1 eV, so beside a steep edge they take in its tail.", "The rest of the states lies in shells that aren't named, such as most elements' outer s, or in no orbital, as between the atoms. Most metals' empty p shells aren't projected on, so their neighbours' counts and shares take in part of that weight.", "These states are calculated without spin–orbit coupling, which would split Sn 5p and Te 5p."], "values": {"filled_shells": {"Ag 4d": {"electrons_per_atom": 9.9, "centre_eV": -4.33, "lower_mark_eV": -4.9, "upper_mark_eV": -3.1}, "Sn 5s": {"electrons_per_atom": 1.8, "centre_eV": -6.38, "lower_mark_eV": -9.8, "upper_mark_eV": -1.1}, "Sn 5p": {"electrons_per_atom": 2.0, "centre_eV": null, "lower_mark_eV": null, "upper_mark_eV": -1.5}, "Te 5s": {"electrons_per_atom": 1.8, "centre_eV": -11.45, "lower_mark_eV": -12.3, "upper_mark_eV": -7.8}, "Te 5p": {"electrons_per_atom": 4.6, "centre_eV": -2.92, "lower_mark_eV": -5.8, "upper_mark_eV": -0.9}}, "states_at_the_fermi_level_per_eV_per_atom": 0.2, "mean_states_per_eV_per_atom_in_ranges_from_the_fermi_level": {"−1.5 to 0 eV": 0.43, "−0.3 to 0 eV": 0.18, "0 to 0.3 eV": 0.24, "0 to 1.5 eV": 0.18}, "shares_at_the_fermi_level_percent": {"Te 5p": 60, "Sn 5s": 21, "Sn 5p": 7, "Ag 4d": 4, "Te 5s": 2, "the rest": 6}, "states_at_the_fermi_level_per_eV_per_atom_of_its_element": {"Ag 4d": 0.066, "Sn 5s": 0.16, "Sn 5p": 0.054, "Te 5s": 0.007, "Te 5p": 0.24}}, "structure": {"cell": {"a": 7.442, "b": 4.284, "c": 7.481, "beta": 109.55}, "sites": [["Ag", "1a", 0, 0, 0], ["Mg", "1f", 0, 0.5, 0.5], ["Sn", "1e", 0.5, 0.5, 0], ["Sn", "1g", 0.5, 0, 0.5], ["Te", "2m", 0.2342, 0, 0.7405], ["Te", "2n", 0.2345, 0.5, 0.2479]], "relaxed_in": "r²SCAN+rVV10", "starting_structure": "a calculated one from the Alexandria database"}, "ground_state": {"method": "r²SCAN+rVV10", "program": "our DFT code", "energy_above_hull_meV_per_atom": 31, "magnetic_order": "none"}, "notes_on_the_results": {"notes": ["Part of Sn 5p lies far down, among the s bands, which pull its lower mark down to −11.6 eV, and can pull its centre too, which comes out at −4.33 eV, so neither is given as a value.", "Within 1.5 eV of the Fermi level the density of states, per eV and atom and averaged over about 0.1 eV, is highest (0.62) at the lower end of that range. Within 1.5 eV of the Fermi level it is lowest (0.042) at +0.70 eV."]}, "run_times": {"this_property": ["Our DFT code, r²SCAN+rVV10 single point with density of states (8 atoms, 200 k-points, 1,500-point k-mesh for the density of states): 41 s on 16 vCPUs (AMD EPYC)."]}}